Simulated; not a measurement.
{"formula": "Zn2TeSe", "space_group": "P3m1", "property": "point defect", "of": {"defect": "Te on Se's site"}, "method": {"name": "HSE06 supercell at one k-point, with the atoms held where r²SCAN+rVV10 left them after a search in PBEsol, and corrected for its size", "program": "VASP 6.6.1, with our DFT code for the band gap and the permittivities, and pydefect 0.10.1 for the correction"}, "notes": ["Charges from +2 to −2 were calculated, in a supercell of 48 atoms whose images lie 10.7 Å apart. There, at one mean-value k-point, away from Γ, VASP relaxed 15 defect structures with PBEsol, and then, with r²SCAN+rVV10, the best at each charge that the defect held. A relaxation stops, often at its first step in the second functional, once it is predicted to gain under 4 meV more in the first or 8 meV in the second, and that gain is counted. One that runs out of steps may have up to 50 meV left. The size correction (after Kumagai and Oba) uses a static permittivity of 9.7 to 10.1 by axis.", "An electron that might trap itself beside it wasn't sought. Only the nearest neighbours are listed, so longer bonds may be left out.", "The remaining notes are on the crystal's structure and ground state.", "Without spin–orbit coupling, a narrow gap in r²SCAN+rVV10 of a compound of Sb, Te, Hg or Tl can be too wide as well as too narrow.", "With spin–orbit coupling a gap in r²SCAN+rVV10 is usually too narrow, so it needn't be nearer the real one than the gap without."], "caution": "The crystal's structure or ground state is in some doubt; see the notes after the results.", "values": {"host_band_gap_eV": 1.5, "stable_charges": [0], "transition_levels": []}, "structure": {"cell": {"a": 4.139, "c": 6.809}, "sites": [["Zn", "1a", 0, 0, 0], ["Zn", "1b", "1/3", "2/3", 0.4679], ["Te", "1a", 0, 0, 0.613], ["Se", "1b", "1/3", "2/3", 0.1092]], "relaxed_in": "r²SCAN+rVV10", "starting_structure": "a calculated one from the Alexandria database"}, "ground_state": {"method": "r²SCAN+rVV10", "program": "our DFT code", "energy_above_hull_meV_per_atom": 36, "magnetic_order": "none"}, "notes_on_the_results": {"notes": ["VASP then ran HSE06 on one of the defect's structures and on the perfect cell, with the atoms held. Those are the states that were stable in r²SCAN or might become so, and the hybrid hasn't tested any other charge. The valence-band top is the perfect cell's highest level, moved by r²SCAN's step from its k-point to the true top, and the gap of 1.5 eV is HSE06's by our DFT code. These values leave out spin–orbit coupling, which narrows the ground state's gap by 0.26 eV.", "The defect is neutral at every Fermi level, with no level found in the gap. No positive state was found to be stable in the gap. No negative state was found to be stable in the gap.", "Counting from the valence-band top, the study from r²SCAN+rVV10's energies, in the same gap, has no level in the gap.", "At a charge of 0, it has 4 Zn at 2.59 to 2.64 Å, where Se had 4 Zn at 2.44 to 2.50 Å.", "The remaining notes are on the crystal's structure and ground state.", "Another structure of this formula, one from Alexandria in space group I-42d, lies 22 meV per atom below the crystal."], "on_the_method": {"known_error": "This sort of defect wasn't checked systematically, but donors' levels deeper than 0.1 eV were 0.3 eV from measured ones on average, and anion vacancies' 0.5 eV."}}, "run_times": {"this_property": ["Our DFT code, r²SCAN single point, 2 runs (4 atoms): 5 s (144 k-points) and 7 s (450 k-points) on 4 vCPUs (AMD EPYC).", "Our DFT code, r²SCAN single point with band energies, 2 runs (4 atoms, 144 k-points): 5 s (bands at 4 k-points) and 9 s (bands at 82 k-points) on 4 vCPUs (AMD EPYC).", "Our DFT code, HSE06 single point (4 atoms, 196 k-points): 19 s on 16 vCPUs (AMD EPYC).", "Our DFT code, r²SCAN single point with band energies (4 atoms, 240 k-points, bands at 4 k-points): 5 s on 4 vCPUs (AMD EPYC).", "Our DFT code, r²SCAN DFPT Γ-point phonons, permittivity and Born charges with their ground state (4 atoms, 288 k-points, 972-point k-mesh for the density and further k-points of its own for the field's response): 25 s on 16 vCPUs (AMD EPYC).", "pydefect, finite-size charge corrections, 12 runs: 2 s each on 4 vCPUs (AMD EPYC), summing to 24 s.", "Its runs, timed or not, include those on the perfect crystal, and the semilocal search for the defect's structures."]}}